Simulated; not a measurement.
{"material": "amorphous Nb₃₅Ti₇Te₅₈ oxide", "nominal_atomic_percent": {"Nb": 11.02, "O": 68.5, "Te": 18.27, "Ti": 2.2}, "how_its_cells_were_made": "The learned potential PET-MAD-S 1.6 cooled 6 melts of about 100 atoms (starting temperature 3100 to 3800 K) at 69 to 83 K/ps, with its pressure corrected to DFT's, to 45% of their starting temperature, and then to 300 K in a few ps. VASP, in r²SCAN+rVV10 without spin, then relaxed each glass's atoms and volume at 0 K. Springs kept the hot anions from pairing. So fast a quench leaves more disorder than a real glass has, and the composition may really crystallise or unmix.", "cell": "Number 6 of 6. One cell's values scatter about the glass's.", "atoms_in_the_cell": {"Nb": 10, "O": 67, "Te": 19, "Ti": 2}, "structure": {"method": "A learned potential's quench, last relaxed in r²SCAN+rVV10 by our DFT code.", "cubic_cell_side_angstrom": 11.19, "positions_angstrom": {"Nb": [[7.31, 5.76, 7.78], [2.05, 0.35, 9.59], [10.65, 1.25, 2.66], [5.76, 4.43, 10.96], [0.1, 2.95, 6.27], [4.57, 3.83, 3.59], [0.79, 4.23, 2.85], [1.61, 8.28, 5.94], [7.4, 1.05, 0.75], [10.02, 6.4, 5.22]], "O": [[9.13, 1.28, 1.55], [3.05, 2.02, 9.08], [7.61, 0.88, 5.41], [3.53, 7.71, 6.68], [3.85, 4.83, 10.31], [1.35, 9.93, 10.57], [10.39, 3.17, 2.52], [5.35, 6.65, 0.08], [10.33, 4.41, 5.93], [2.92, 0.44, 0.73], [2.26, 6.97, 11.1], [11.12, 2.9, 8.27], [7.58, 5.18, 11.15], [1.37, 6.26, 2.45], [6.16, 7.12, 6.88], [1.75, 3.78, 6.97], [0.85, 4.54, 0.66], [11.12, 6.42, 9.84], [5.65, 8.86, 9.75], [1.53, 6.22, 5.7], [4.48, 10.48, 2.88], [7.49, 6.99, 1.89], [5.18, 1.19, 7.45], [10.19, 1.7, 4.63], [8.2, 5.74, 5.73], [8.43, 1.4, 9.81], [9.47, 10.7, 3.72], [1.3, 2.15, 2.19], [4.18, 2.02, 2.64], [3.71, 10.54, 9.08], [2.34, 5.84, 8.41], [5.58, 0.33, 0.26], [11.16, 8.09, 5.13], [3.94, 5.81, 3.99], [5.18, 4.34, 1.47], [10.53, 5.53, 3.69], [6.95, 2.76, 0.57], [1.0, 8.31, 7.69], [8.43, 6.97, 8.69], [8.82, 7.8, 4.36], [8.45, 10.24, 8.22], [1.04, 3.56, 4.5], [0.92, 11.18, 3.61], [5.44, 9.79, 6.93], [9.54, 1.82, 7.0], [11.01, 11.0, 1.29], [1.22, 1.29, 6.03], [0.89, 0.11, 8.35], [6.96, 0.49, 2.56], [2.63, 8.2, 4.01], [6.03, 5.47, 9.02], [1.01, 1.82, 10.61], [6.97, 9.69, 4.3], [6.13, 2.48, 4.14], [3.8, 3.41, 5.11], [8.41, 4.21, 8.26], [11.18, 8.26, 0.99], [9.9, 6.06, 1.05], [8.08, 10.42, 11.06], [2.31, 10.09, 5.78], [10.09, 3.53, 10.35], [5.59, 2.86, 9.71], [6.3, 4.9, 3.96], [2.79, 4.08, 2.5], [6.14, 9.04, 1.32], [6.38, 4.13, 6.63], [10.39, 6.51, 7.16]], "Te": [[8.33, 5.34, 1.7], [4.48, 10.17, 1.06], [2.97, 2.36, 1.23], [9.33, 10.85, 9.7], [1.17, 9.71, 1.23], [5.13, 8.24, 5.86], [8.38, 9.16, 3.16], [7.43, 3.9, 5.1], [3.14, 6.95, 2.75], [10.41, 7.66, 8.61], [6.06, 0.46, 4.21], [0.77, 3.62, 10.02], [2.85, 5.25, 6.62], [6.78, 7.9, 11.12], [5.56, 10.56, 8.71], [4.51, 2.77, 8.15], [2.31, 0.49, 4.77], [3.55, 6.62, 9.76], [9.38, 0.31, 5.73]], "Ti": [[9.29, 2.82, 8.82], [0.44, 6.46, 0.49]]}}, "density": {"method": "The volume that VASP's r²SCAN+rVV10 gave after the learned potential's quench.", "known_error": "It was 4% from the measured density (root mean square) in 45 oxide glasses and dense films.", "g_per_cm3": 5.36}, "thermal_conductivity": {"method": "Calculated by the harmonic theory of Allen and Feldman, in r²SCAN+rVV10 without spin, by our plane-wave PAW DFT code. That relaxed the cell's atoms again at its volume, to 0.003 eV/Å, and found its force constants by perturbation theory, at 500 eV and Γ. They were interpolated to 4×4×4 wavevectors, with the long-ranged forces of the Born charges. A mode's diffusivity sums its couplings to the others by the heat flux, and we gave that sum's delta function a Gaussian's standard deviation of 1 meV, which is four spacings of the lower half of the modes. The modes have Bose–Einstein statistics, and the structure is frozen at every temperature. Anharmonicity, the long free paths of sound waves, any electrons' heat and a film's interfaces are left out.", "known_error": "It usually reads low, and it failed its check on films. For about 55 bulk oxide glasses at room temperature, it gave a median 0.8 of the measured value, and 0.65 to 1.1 for eight in ten. About a quarter of those were measured as diffusivities, which we multiplied by our own heat capacities. For 19 oxide and nitride films the median was 0.8 too, but that range was 0.5 to 1.6, and it predicted the changes between one laboratory's films no better than assuming none. In–Zn and In–Ga–Zn oxides read 0.45 to 0.75, and no oxide of Hf or Zr could be checked. Other temperatures are nearly unchecked, and the cold values can be much lower still, as Si₃N₄'s was at 100 K.", "at_300_k_w_per_m_k": 0.641, "along_x_y_and_z_at_300_k_w_per_m_k": [0.663, 0.666, 0.594], "by_temperature_w_per_m_k": {"100 K": 0.334, "150 K": 0.452, "200 K": 0.536, "250 K": 0.597, "300 K": 0.641, "400 K": 0.698, "500 K": 0.731, "600 K": 0.751}}, "dielectric_response": {"method": "Perturbation theory in r²SCAN+rVV10 by our DFT code, on a shifted 2×2×2 mesh, with the ions' part from the harmonic modes at Γ. One soft mode can dominate that part in a cell.", "known_error": "These weren't themselves checked against measurements. In 356 oxide cells both constants were a median 2% above those of a method in VASP, whose static constant erred by about 25% against measured oxides. That one was 1.6 to 1.8 times too high for five of nine films with much La or Zr, and only 0.4 to 0.6 of the four highest measured constants, those of Nb₂O₅, SrTa₂O₆, LaLuO₃ and a bismuth borate.", "electronic_dielectric_constant": 4.9, "static_dielectric_constant": 22.8, "mean_born_charges_e": {"Nb": 6.39, "O": -2.35, "Te": 4.34, "Ti": 5.61}}, "run_times": ["r²SCAN+rVV10 relaxation, perturbation theory with a field and Allen–Feldman sums in our DFT code (98 atoms): 635 s on 16 vCPUs (AMD EPYC)."]}